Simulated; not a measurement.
{"formula": "Sc6Zn2Ga", "space_group": "Immm", "property": "plasma frequency and Fermi velocity", "method": {"name": "r²SCAN", "program": "The DFT code and BoltzTraP2 26.3.1", "known_error": "In our tests on 28 metals, its plasma frequencies missed the measured ones by 13% in the median and were mostly too high, most of all in the magnets Fe and FeSn, at 1.7 and 2.6 times the measured."}, "notes": ["BoltzTraP2 interpolated the bands from 591 irreducible k-points. The sums over the Fermi surface are at 300 K, without spin–orbit coupling. The plasma frequency is Drude's, unscreened. All electrons are taken to have one mean free path λ, which isn't calculated. Correlations that make electrons heavier are left out."], "values": {"plasma_frequency_eV": 1.6, "rms_fermi_velocity_1e5_m_per_s": 1.55, "resistivity_times_mean_free_path_1e-16_ohm_m2": 33.8, "lowest_plasma_frequency_eV": 1.4, "highest_plasma_frequency_eV": 1.75, "resistivity_times_mean_free_path_along_best_axis_1e-16_ohm_m2": 28.8, "resistivity_times_mean_free_path_along_worst_axis_1e-16_ohm_m2": 45.1}, "structure": {"cell": {"a": 8.952, "b": 9.262, "c": 9.158}, "sites": [["Sc", "8l", 0, 0.1791, 0.2181], ["Sc", "8m", 0.3213, 0, 0.2681], ["Sc", "8n", 0.3018, 0.2452, 0], ["Zn", "4e", 0.1398, 0, 0], ["Zn", "4g", 0, 0.3698, 0], ["Ga", "2b", 0, 0.5, 0.5], ["Ga", "2c", 0.5, 0.5, 0]], "relaxed_in": "r²SCAN", "starting_structure": "a calculated one from the Alexandria database"}, "ground_state": {"method": "r²SCAN", "program": "dft", "energy_above_hull_meV_per_atom": 65, "magnetic_order": "none"}, "notes_on_the_results": {"notes": ["The plasma frequency is 1.75 eV along b, 1.64 along a and 1.40 along c, with a root mean square of 1.60. On their own k-mesh, these sums have 0.86 states per eV and atom at the Fermi level.", "The resistivity times λ is 28.8 × 10⁻¹⁶ Ω m² along b, 31.5 along a and 45.1 along c, with a harmonic mean of 33.8."]}, "run_times": {"this_property": ["r²SCAN single point with band energies, 7 runs (18 atoms, 108 k-points): from 8 s (bands at 38 k-points) to 84 s (bands at 591 k-points) on 16 vCPUs, summing to 5.0 min.", "BoltzTraP2, band interpolation and Boltzmann transport, 4 runs (18 atoms, 12 bands): from 4 s (38 irreducible k-points) to 6 s (591 irreducible k-points) on 4 vCPUs (AMD EPYC), summing to 19 s.", "Together these used 81 vCPU-minutes."]}}